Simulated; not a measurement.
{"formula": "InV2O6", "space_group": "C2", "property": "band gap", "method": {"name": "HSE06, without phonons or spin–orbit coupling", "program": "dft", "known_error": "In our tests on seven magnetic oxides of Ti or V, HSE06's gap was 0.9 to 2.2 eV wider than the measured one."}, "notes": ["The least direct gap is taken within one spin.", "HSE06's band edges were sought on its k-mesh, at points where the ground state's bands lie at or near their edges, and where its own levels pointed to a narrower gap. So a place that symmetry doesn't fix is usually taken from those bands, and is only rough.", "HSE06 can hold up moments and open a false gap in a compound that is really a metal, as many with one d electron or a mixed valence are.", "HSE06 with spin–orbit coupling isn't set up here for magnets.", "Spin–orbit coupling, which is left out, may change this gap.", "Coordinates of k are in the reciprocal axes of the conventional cell.", "The remaining notes are on the crystal's structure and ground state.", "r²SCAN+U can choose the wrong magnetic order, or give one to a crystal that really has none.", "A U can give moments to a compound with one d electron that really has none, as it does the metal SrVO₃, and VO₂, whose ions really pair.", "With a U, an order of the d orbitals can distort a crystal far more than it really does."], "structure": {"cell": {"a": 4.894, "b": 8.614, "c": 4.609, "beta": 91.53}, "sites": [["In", "2a", 0, 0, 0], ["V", "2b", 0, 0.3445, 0.5], ["V", "2b", 0, 0.6643, 0.5], ["O", "4c", 0.1394, 0.4908, 0.2685], ["O", "4c", 0.1798, 0.1744, 0.2826], ["O", "4c", 0.1848, 0.8215, 0.2751]], "relaxed_in": "r²SCAN+U (U = 1 eV on V)", "starting_structure": "a calculated one from the Alexandria database"}, "values": {"band_gap_eV": 1.97, "gap_type": "indirect, but nearly direct", "valence_top_at": "near k = (0.25, 0.49, 0.38)", "conduction_bottom_at": "near k = (0.62, 0, −0.28)", "least_direct_gap_eV": 1.99, "least_direct_gap_at": "near k = (0.62, 0, −0.28)", "band_gap_with_spin_orbit_eV": null, "sizes_of_the_largest_moments_within_atomic_spheres_μB": {"V": 0.75}}, "ground_state": {"method": "r²SCAN+U", "program": "dft", "energy_above_hull_meV_per_atom": 57, "band_gap_eV": 0.67, "magnetic_order": "ferromagnetic"}, "notes_on_the_results": {"notes": ["Both edges belong to the majority spin.", "The remaining notes are on the crystal's structure and ground state.", "The crystal's relaxation began in space group P-31m with 9 atoms in the primitive cell, and didn't keep that symmetry."]}, "run_times": {"this_property": ["HSE06 single point with band energies (9 atoms, 80 k-points, bands at 10 k-points, spin-polarised): 38 s on 16 vCPUs (AMD EPYC)."]}}